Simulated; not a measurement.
{"material": "amorphous SiO₂/largely crystalline HfO₂ with an oxide layer of 50% Lu and 50% Tl", "family": "dipole layers between amorphous silica and largely crystalline hafnia", "design": {"dopant": "Tl", "codopant": "Lu", "share": 50}, "added_cations_1e14_per_cm2": {"Lu": 3.63, "Tl": 3.63}, "method": "Learned potentials made this structure. NEP89 quenched the two films, and PET-MAD relaxed them, and then, with every mass set to 25 u, melted the middle of the stack at 5000 K, held it at 3200 K for 4.5 ps, cooled it to 1400 K in 9 ps and then to 100 K, and relaxed it. r²SCAN at 500 eV (PAW, Γ point, dipole correction) then relaxed it for up to 12 steps, towards 0.12 eV/Å. Atoms tagged 0 stayed where the potentials put them, and those tagged 2 moved as one body. The undoped stacks' and crystalline oxides' values were calculated beforehand in the DFT code, with the same PAW files. A threshold shift is the vacuum step of a blank, which is the same stack with a layer of HfO₂, less this stack's.", "check_against_measurements": "This method missed its check: for six elements, differences between mean shifts were 0.32 V off, where 0.25 was allowed and predicting no change gives 0.44. That supports a large change's direction, and not its size. The other quantities are unchecked. No measured shift was compared for Lu. No measured shift was compared for Tl.", "limits": "There is no silicon channel, gate metal or fixed charge, and the layer was put at the interface by hand. The potentials have no explicit long-range electrostatics. PET-MAD's energies favour large dipoles more than r²SCAN's do, so it probably exaggerates differences between layers. The slab's free faces can set its gap. The melt's height is fixed by an assumed volume for each oxide, which the added thickness mostly repeats.", "note": "This is one small glass. Its step scatters from glass to glass by 0.6 to 1.2 V, depending on the layer, so only the mean of many is a prediction. A state's shares are as the DFT code divides it among the atoms, and another division would give other shares.", "zero_of_the_shifts": "The blank only adds HfO₂ to HfO₂, which should shift nothing, yet its vacuum step lies 0.26 ± 0.05 V from that of the stack with no layer, for an unknown cause. So the zero of these shifts is unsure by about that much, and those from the blank were mostly more negative than the measured ones.", "threshold_shift_of_all_cells_V": {"mean": -0.734, "standard_error": 0.084, "cells": 125, "mean_from_the_stack_with_no_layer": -0.454}, "r2SCAN": {"vacuum_step_hafnia_less_silica_eV": -0.026, "slab_gap_eV": 4.089, "highest_filled_state_shares": {"O": 0.67, "Si": 0.0, "Hf": 0.06, "Tl": 0.27, "Lu": 0.0}, "lowest_empty_state_shares": {"O": 0.4, "Si": 0.04, "Hf": 0.12, "Tl": 0.42, "Lu": 0.01}, "threshold_shift_V": -1.37, "largest_force_left_eV_per_angstrom": 0.118, "dopants": {"Lu": {"effective_coordination_number": 5.32, "oxygen_bond_angstrom": 2.193, "share_of_its_oxygens_on_Si": 0.53, "share_of_its_oxygens_on_Hf": 0.53}, "Tl": {"effective_coordination_number": 4.45, "oxygen_bond_angstrom": 2.767, "share_of_its_oxygens_on_Si": 0.63, "share_of_its_oxygens_on_Hf": 0.53}}, "Si_O_Si_bridges": 42, "oxygens_on_one_Si": 12, "O_O_bonds": 0}, "structure_from_the_learned_potentials": {"cell_angstrom": [10.5, 10.5, 29.0], "elements": "O O Si O Si O O O O O Si Si O O O O O O O Si O O Si O O O O O Si O O O O Si O Si O Si O O Si O O O Si O O O Si O Si Si Si Si Si O O O O O O O O O Si Si Si Si O Si O Si O O O Hf O O O O O O O Hf Hf O O O O O Hf Hf O O O O O O Hf Hf O O Hf O Hf O O Hf Hf O Hf Hf O O Hf O Hf O O Hf O O O O O O Hf O Hf O O Hf O O O Hf O Hf Hf O O Hf Hf O Tl Lu Lu O O Tl O O Tl O O Lu Tl O Lu O", "tags": "1110110010000111110001001100101010111010100110110100000000110000011111112122121211122221112122111121111112211221122212222121222211221112112221121111111111111111", "positions_angstrom": [[4.506, 5.216, 12.085], [10.053, 4.04, 8.948], [1.338, 0.664, 9.285], [2.556, 7.418, 8.672], [2.908, 0.599, 11.78], [6.997, 7.277, 14.42], [2.048, 0.667, 7.845], [3.734, 3.728, 5.911], [1.275, 9.618, 9.794], [0.396, 8.59, 7.627], [4.088, 7.032, 8.321], [5.14, 9.681, 6.792], [4.251, 5.845, 7.234], [4.071, 1.337, 12.674], [6.044, 10.062, 12.316], [9.169, 6.062, 13.668], [0.352, 7.266, 10.022], [9.859, 5.071, 11.233], [7.866, 5.01, 7.522], [4.957, 4.532, 6.596], [5.914, 10.472, 7.994], [8.123, 0.045, 9.472], [1.022, 4.642, 8.485], [4.654, 8.32, 7.532], [8.936, 2.451, 10.668], [6.18, 8.904, 10.056], [7.579, 8.41, 7.823], [7.849, 2.363, 8.262], [9.084, 4.062, 10.236], [9.134, 9.117, 5.75], [1.773, 0.129, 12.847], [1.551, 3.405, 7.573], [7.006, 4.728, 13.995], [1.189, 8.236, 8.975], [2.447, 8.26, 17.339], [0.848, 0.134, 14.21], [6.933, 6.346, 11.837], [7.139, 3.821, 8.342], [1.477, 6.278, 12.295], [9.204, 5.132, 5.379], [0.755, 5.945, 10.939], [6.347, 9.361, 5.717], [3.873, 10.435, 6.119], [1.711, 5.091, 9.861], [1.74, 8.136, 15.881], [7.524, 7.031, 5.636], [7.515, 4.364, 9.856], [2.129, 1.382, 10.538], [2.306, 0.413, 6.261], [3.758, 9.926, 11.001], [7.704, 5.474, 5.974], [7.001, 9.549, 8.817], [0.225, 5.644, 5.767], [2.143, 3.384, 6.031], [7.676, 8.526, 6.197], [5.615, 3.677, 7.812], [6.231, 4.824, 5.567], [2.024, 1.841, 5.528], [4.933, 6.512, 9.667], [10.349, 1.204, 8.952], [0.423, 7.21, 5.311], [0.58, 5.734, 7.361], [1.295, 9.807, 5.595], [1.266, 4.502, 5.202], [0.193, 8.676, 6.036], [5.33, 6.323, 11.297], [7.528, 6.126, 13.388], [8.808, 1.517, 9.302], [0.355, 7.324, 15.881], [5.345, 0.526, 13.443], [6.444, 1.63, 13.812], [5.167, 9.173, 11.303], [9.127, 7.029, 21.963], [2.024, 0.732, 17.916], [7.377, 9.781, 23.737], [5.63, 8.492, 23.357], [0.882, 1.532, 15.044], [2.132, 4.509, 21.773], [2.255, 5.615, 18.026], [3.881, 2.099, 23.796], [2.143, 3.212, 17.532], [5.695, 2.088, 18.903], [1.418, 9.631, 15.353], [9.133, 3.25, 23.361], [0.379, 0.665, 22.263], [5.635, 4.5, 21.776], [0.383, 2.099, 23.79], [5.203, 5.116, 17.974], [6.819, 5.866, 19.987], [0.342, 0.737, 20.159], [9.128, 8.493, 23.355], [5.432, 7.111, 19.189], [3.874, 9.783, 23.731], [7.378, 7.341, 23.784], [3.801, 0.636, 20.142], [5.59, 7.542, 17.164], [9.252, 1.654, 17.67], [3.856, 5.993, 20.151], [7.379, 5.91, 22.257], [5.705, 10.456, 19.581], [3.782, 8.534, 19.553], [0.907, 8.581, 19.552], [2.264, 7.189, 19.3], [6.573, 8.715, 19.36], [1.799, 4.218, 19.549], [3.876, 7.343, 23.783], [3.879, 4.538, 23.729], [2.021, 10.165, 19.648], [3.259, 4.67, 16.54], [0.375, 9.784, 23.728], [3.877, 5.912, 22.257], [8.544, 3.799, 17.419], [0.118, 3.245, 19.133], [7.383, 2.097, 23.798], [3.88, 0.665, 22.269], [0.381, 4.54, 23.724], [3.866, 1.88, 18.047], [5.633, 9.751, 21.778], [2.13, 7.031, 21.959], [5.633, 3.247, 23.364], [2.132, 1.779, 21.975], [6.967, 3.607, 16.388], [5.629, 7.025, 21.967], [0.798, 5.89, 20.119], [2.126, 9.755, 21.773], [9.131, 4.504, 21.774], [2.132, 3.251, 23.359], [5.632, 1.776, 21.982], [0.651, 2.01, 16.959], [4.582, 5.239, 15.124], [9.13, 1.779, 21.977], [7.381, 0.662, 22.27], [3.004, 7.678, 14.963], [7.534, 0.712, 20.16], [7.85, 3.461, 19.291], [2.128, 8.495, 23.352], [10.18, 3.685, 16.176], [5.715, 4.014, 19.613], [0.378, 5.914, 22.251], [7.384, 4.537, 23.732], [9.123, 9.754, 21.777], [9.144, 1.887, 19.722], [10.266, 5.55, 15.271], [0.38, 7.344, 23.779], [8.896, 2.268, 13.477], [3.178, 6.094, 13.529], [4.373, 9.019, 16.328], [4.228, 2.831, 16.296], [8.676, 5.703, 16.672], [9.012, 7.811, 19.295], [3.672, 3.356, 19.555], [4.848, 10.176, 14.684], [8.424, 9.094, 15.659], [9.834, 10.256, 13.799], [4.737, 7.745, 11.935], [5.677, 3.306, 14.757], [9.119, 8.802, 11.901], [1.842, 5.063, 15.097], [6.485, 5.938, 16.093], [4.802, 0.039, 17.726]]}, "structure_after_r2SCAN": {"cell_angstrom": [10.5, 10.5, 29.0], "elements": "O O Si O Si O O O O O Si Si O O O O O O O Si O O Si O O O O O Si O O O O Si O Si O Si O O Si O O O Si O O O Si O Si Si Si Si Si O O O O O O O O O Si Si Si Si O Si O Si O O O Hf O O O O O O O Hf Hf O O O O O Hf Hf O O O O O O Hf Hf O O Hf O Hf O O Hf Hf O Hf Hf O O Hf O Hf O O Hf O O O O O O Hf O Hf O O Hf O O O Hf O Hf Hf O O Hf Hf O Tl Lu Lu O O Tl O O Tl O O Lu Tl O Lu O", "tags": "1110110010000111110001001100101010111010100110110100000000110000011111112122121211122221112122111121111112211221122212222121222211221112112221121111111111111111", "positions_angstrom": [[4.626, 5.482, 12.195], [10.052, 4.039, 8.922], [1.273, 0.673, 9.23], [2.556, 7.418, 8.672], [2.849, 0.91, 11.64], [7.03, 7.95, 14.034], [2.048, 0.667, 7.845], [3.734, 3.728, 5.911], [1.263, 9.634, 9.787], [0.396, 8.59, 7.627], [4.088, 7.032, 8.321], [5.14, 9.681, 6.792], [4.251, 5.845, 7.234], [4.004, 1.818, 12.322], [5.986, 10.521, 12.139], [9.214, 6.712, 13.26], [0.276, 7.253, 9.916], [9.866, 5.044, 11.218], [7.866, 5.01, 7.522], [4.957, 4.532, 6.596], [5.914, 10.472, 7.994], [8.116, 0.039, 9.461], [1.022, 4.642, 8.485], [4.654, 8.32, 7.532], [8.974, 2.429, 10.636], [6.109, 9.012, 10.055], [7.579, 8.41, 7.823], [7.849, 2.363, 8.262], [9.096, 4.04, 10.215], [9.134, 9.117, 5.75], [1.724, 0.575, 12.751], [1.551, 3.405, 7.573], [7.055, 5.385, 13.794], [1.189, 8.236, 8.975], [2.34, 8.737, 16.885], [0.746, 0.841, 14.042], [6.963, 6.752, 11.56], [7.139, 3.821, 8.342], [1.444, 6.459, 12.163], [9.204, 5.132, 5.379], [0.7, 5.984, 10.876], [6.347, 9.361, 5.717], [3.873, 10.435, 6.119], [1.7, 5.103, 9.855], [1.548, 8.879, 15.48], [7.524, 7.031, 5.636], [7.521, 4.349, 9.858], [2.024, 1.546, 10.368], [2.306, 0.413, 6.261], [3.679, 10.141, 10.994], [7.704, 5.474, 5.974], [7.001, 9.549, 8.817], [0.225, 5.644, 5.767], [2.143, 3.384, 6.031], [7.676, 8.526, 6.197], [5.615, 3.677, 7.812], [6.231, 4.824, 5.567], [2.024, 1.841, 5.528], [4.905, 6.576, 9.668], [10.295, 1.167, 8.83], [0.423, 7.21, 5.311], [0.58, 5.734, 7.361], [1.295, 9.807, 5.595], [1.266, 4.502, 5.202], [0.193, 8.676, 6.036], [5.351, 6.569, 11.267], [7.576, 6.73, 13.108], [8.793, 1.502, 9.282], [0.116, 8.162, 15.415], [5.288, 1.132, 13.156], [6.267, 2.349, 13.483], [5.129, 9.459, 11.28], [8.881, 7.991, 21.592], [1.868, 1.542, 17.549], [7.131, 10.744, 23.366], [5.384, 9.455, 22.986], [0.799, 2.323, 14.695], [1.886, 5.471, 21.403], [1.975, 6.38, 17.753], [3.635, 3.061, 23.425], [1.935, 4.023, 17.193], [5.472, 2.996, 18.548], [1.264, 10.473, 15.316], [8.888, 4.212, 22.991], [0.133, 1.627, 21.892], [5.389, 5.463, 21.406], [0.137, 3.061, 23.42], [4.965, 6.03, 17.627], [6.597, 6.79, 19.622], [0.132, 1.669, 19.792], [8.882, 9.456, 22.985], [5.229, 8.043, 18.839], [3.628, 10.745, 23.36], [7.132, 8.303, 23.413], [3.572, 1.581, 19.77], [5.504, 8.428, 16.804], [9.053, 2.449, 17.313], [3.646, 6.962, 19.79], [7.133, 6.872, 21.886], [5.487, 11.385, 19.233], [3.505, 9.48, 19.096], [0.698, 9.493, 19.001], [2.02, 8.042, 18.901], [6.353, 9.642, 19.036], [1.524, 5.067, 19.237], [3.63, 8.305, 23.412], [3.633, 5.5, 23.358], [1.804, 11.052, 19.306], [3.175, 5.509, 16.362], [0.129, 10.746, 23.357], [3.632, 6.874, 21.886], [8.312, 4.534, 16.995], [-0.151, 4.144, 18.73], [7.137, 3.059, 23.427], [3.634, 1.627, 21.898], [0.135, 5.502, 23.354], [3.659, 2.74, 17.69], [5.387, 10.714, 21.408], [1.884, 7.993, 21.588], [5.388, 4.209, 22.993], [1.886, 2.741, 21.604], [6.679, 4.432, 16.051], [5.383, 7.987, 21.596], [0.543, 6.798, 19.763], [1.881, 10.717, 21.402], [8.885, 5.466, 21.403], [1.886, 4.213, 22.988], [5.386, 2.738, 21.611], [0.478, 2.802, 16.617], [4.472, 6.128, 14.895], [8.884, 2.742, 21.607], [7.135, 1.624, 21.899], [2.729, 8.602, 14.404], [7.29, 1.656, 19.804], [7.626, 4.353, 18.886], [1.882, 9.457, 22.982], [9.996, 4.407, 15.763], [5.504, 4.916, 19.259], [0.132, 6.876, 21.881], [7.138, 5.5, 23.361], [8.877, 10.716, 21.406], [8.917, 2.772, 19.36], [10.187, 6.284, 14.964], [0.134, 8.306, 23.408], [8.753, 2.933, 13.421], [3.129, 6.824, 13.336], [4.144, 9.839, 16.094], [4.031, 3.68, 15.916], [8.564, 6.45, 16.321], [8.799, 8.624, 18.915], [3.459, 4.304, 19.154], [4.788, 10.827, 14.418], [8.149, 9.92, 15.416], [9.743, 10.939, 13.626], [4.687, 7.998, 11.895], [5.414, 4.153, 14.236], [9.41, 9.227, 11.9], [1.757, 5.95, 14.932], [6.376, 6.744, 15.782], [4.632, 0.934, 17.359]]}, "run_times": ["melt and quench of 2 cells with the learned potential PET-MAD, 64 runs (160 atoms): 1,968 to 5,215 s each on 4 vCPUs (AMD EPYC, Intel Xeon).", "r²SCAN relaxation, 125 runs (160 atoms): 128 to 1,288 s each on 16 vCPUs (AMD EPYC, Intel Xeon).", "HSE06 single point, 4 runs (160 atoms): 514 to 918 s each on 16 vCPUs (AMD EPYC, Intel Xeon)."]}